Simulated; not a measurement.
{"formula": "Ta4CN3", "space_group": "Pm-3m", "property": "optical response and colour of a metal", "method": {"name": "r²SCAN", "program": "dft", "known_error": "In our tests on 21 metals, its reflectance near 633 nm missed the measured one by 4 percentage points in the median, but by 19 to 28 in copper, TiN and AuAl₂, and in an earlier test by 38 in VN."}, "notes": ["The spectrum is that of independent particles, without local fields or spin–orbit coupling. The free electrons' damping isn't calculated, but taken as 0.1 eV. The transitions between bands are smeared by 0.1 eV, and their lifetimes, which would smooth peaks and dips, are left out.", "A reflectance is a flat surface's at normal incidence, and the colour is that of its mirror reflection in daylight. They and ε are means over polarisations. The film is free-standing and has that mean ε, and the sunlight is AM1.5G. The sphere is far smaller than the wavelength, and a value for a range is a mean over photon energy.", "The lowest plasmon is taken as the first energy at which ε₁ rises through zero with an ε₂ under 2, or under 5 if that zero is sharp. The strongest peak of energy loss can lie far higher. Over 8 eV ε₁ often grazes zero, so the plasmon can be many eV wide, and another zero could have counted. Its energy hasn't been tested against measurement."], "structure": {"cell": {"a": 4.412}, "sites": [["Ta", "1a", 0, 0, 0], ["Ta", "3c", 0, 0.5, 0.5], ["C", "1b", 0.5, 0.5, 0.5], ["N", "3d", 0.5, 0, 0]], "relaxed_in": "r²SCAN", "starting_structure": "an ordered model of a disordered alloy, made by putting other elements into a structure from the Materials Project or the Crystallography Open Database and relaxing it with the learned potential PET-OMat"}, "values": {"unscreened_plasma_energy_of_free_electrons_eV": 9.66, "lowest_plasmon_eV": 18.69, "interband_onset_eV": null, "reflectance_percent": {"450 nm": 82, "550 nm": 90, "633 nm": 88, "650 nm": 88}, "permittivity_at_633_nm": {"ε1": -27, "ε2": 9.7}, "interband_ε2": {"0.5 eV": 129, "0.75 eV": 55, "1 eV": 22, "1.25 eV": 11, "1.5 eV": 8.7, "2 eV": 7.9, "3 eV": 3.4, "5 eV": 4.9}, "plasmonic_quality_−ε1/ε2_at_633_nm": 2.8, "colour_CIELAB": {"L*": 96, "a*": -3, "b*": 5, "C*": 6}, "sunlight_absorbed_by_an_opaque_piece_percent": 11, "daylight_through_a_10_nm_film_percent": 31, "absorption_of_a_small_sphere_in_water_um2_per_um3": {"400 to 700 nm": 16, "700 to 1350 nm": 0.75}, "mean_interband_ε2_from_800_to_2500_nm": 36}, "ground_state": {"method": "r²SCAN", "program": "dft", "energy_above_hull_meV_per_atom": 284, "magnetic_order": "none"}, "notes_on_the_results": {"notes": ["The DFT code found the electrons' ground state again for the spectrum, with its own PAW datasets, at the structure that an earlier build had relaxed. The spectrum's ε₁ includes, at each photon energy, the part from the empty bands above those that are summed, and from the atoms' cores where their datasets allow that.", "The mean ε₁ first rises through zero at 4.04 eV, but with an ε₂ of 3.7 that is too damped to count as a plasmon. With such a loss a zero counts only if its width is under a fifth of its energy, and this one's width is 1.49 eV. The lowest zero that is sharp, or has little loss, is the plasmon at 18.69 eV.", "The mean ε₂ of the transitions between bands is already over 1 at 0.3 eV, the lowest energy that is looked at, so no onset is given. A clear window, in which it stays under 1 just above the plasmon, is looked for only where the plasmon lies under 5 eV.", "Between 0.5 and 5 eV, a small sphere of it in water absorbs with its most prominent peak at 3.40 eV, where its cross-section for each volume is 104 μm² per μm³ and ε is −3.4 + 3.5i. The sphere's plasmon needs ε₁ near −3.5 and a small ε₂."]}, "run_times": {"this_property": ["r²SCAN single point with independent-particle optics (8 atoms, 686 k-points, 52 empty bands, k·p interpolation between the k-points): 14 s on 16 vCPUs (Intel Xeon)."]}}